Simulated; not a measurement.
{"formula": "TiS3", "space_group": "P2_1/m", "property": "the gap's shift by zero-point motion and by warming, and its slope", "method": {"name": "the gap with temperature, starting from the crystal as relaxed in r²SCAN+rVV10", "program": "VASP 6.6.1; our DFT code; the learned potential PET-OMAD", "settings": {"functional": "r2SCAN"}, "run_in": "r²SCAN", "in_general": "Second-order perturbation theory (Allen, Heine and Cardona, non-adiabatic) shifts the ground state's band edges by PBEsol's or r²SCAN's harmonic phonons, corrected for long polar waves. Thermal expansion comes from a learned potential, which relaxes the crystal itself, and its effect from the ground state's method. Anharmonicity, spin–orbit coupling and excitons are omitted. PBE's zero-point shifts mostly lie within 25% of measured ones (Miglio and others, 2020), and slopes are usually too gentle. A run that names no functional takes r²SCAN where the tool allows that for the crystal, and otherwise PBEsol. In our tests on 15 crystals, r²SCAN's zero-point shifts were 40% over measured ones at the median. PBEsol's shifts are ABINIT's or Quantum ESPRESSO 7.5's, with our own pseudopotentials. r²SCAN's are VASP's, from displaced supercells. Our scripts join the sums and work out α, the expansion, supercells' force constants and, outside ABINIT, the longest waves."}, "structure": {"cell": {"a": 4.996, "b": 3.402, "c": 8.818, "beta": 97.44}, "sites": [["Ti", "2e", 0.2155, 0.25, 0.3476], ["S", "2e", 0.0293, 0.25, 0.822], ["S", "2e", 0.6227, 0.25, 0.8254], ["S", "2e", 0.7381, 0.25, 0.4498]], "relaxed_in": "r²SCAN+rVV10", "starting_structure": "a measured one from the Crystallography Open Database"}, "values": {"zero-point_shift_of_the_gap_with_r²SCAN's_phonons_in_meV": null, "shift_of_the_gap_at_300_K_from_the_static_crystal's_with_r²SCAN's_phonons_in_meV": null, "change_of_the_gap_with_temperature_near_300_K_with_r²SCAN's_phonons_in_meV/K": null, "change_of_the_gap_with_temperature_near_300_K_at_a_fixed_lattice_with_r²SCAN's_phonons_in_meV/K": -0.062, "zero-point_shift_of_the_gap_at_a_fixed_lattice_with_r²SCAN's_phonons_in_meV": -36, "shift_of_the_gap_at_300_K_at_a_fixed_lattice_with_r²SCAN's_phonons_in_meV": -44, "band_gap_at_300_K_with_r²SCAN's_phonons_in_eV": null, "Fröhlich_coupling_α_of_the_more_strongly_coupled_carrier_with_r²SCAN's_phonons": 0.4}, "notes_on_the_results": {"notes": ["The gap with temperature, by the non-adiabatic theory of Allen, Heine and Cardona in VASP, with r²SCAN's electrons and harmonic phonons in the ground state's own cell. Between the ground state's band edges this calculation has a gap of 0.51 eV.", "At a fixed lattice, zero-point motion moves the valence edge (at Γ) by +34 meV and the conduction edge (at the zone-boundary point k = (0, 0, 0.5)) by −2, and so the gap by −36. At 300 K these are +60, +16 and −44 meV.", "For comparison, the long-range field of polar phonons alone would bind a hole by 18 meV (α = 0.43, with ⟨√m⟩² = 0.98 electron masses), and an electron by 18 meV (α = 0.43, with ⟨√m⟩² = 1.1 electron masses). That is Fröhlich's αħω, with ε∞ = 9.7, ε₀ = 13.3 and a mean polar phonon of 41 meV. The Born charges and ε∞ are by perturbation theory in our DFT code, with r²SCAN.", "The phonons' mean energy is 32 meV. The atoms' root mean square displacements along one axis at 0 and 300 K are, in pm: S 5.2 and 9.6; Ti 4.2 and 7.9.", "The thermal expansion is by the quasi-harmonic approximation to first order, in the learned potential PET-OMAD, on a structure that the potential relaxed and DFT didn't. Put on the ground state's own cell, it changes the volume by +0.59% at 0 K and +1.42% at 300 K, by which temperature it has changed a by +0.16%, b by +0.43% and c by +0.73%. In r²SCAN+rVV10 that moves the gap by +6 and +11 meV, with a slope of +0.030 meV/K near 300 K. That expansion may be far off, as the learned potential that gives it has no dispersion, which layers, chains and molecules need.", "At a fixed lattice, the gap changes by −0.062 meV/K near 300 K. With the expansion's +6 and +11 meV, its shifts at 0 and 300 K would be −30 and −34 meV, with a slope of −0.032 meV/K, but those totals count as no value.", "The phonons were calculated in one supercell, of 96 atoms and with one wave vector for its electrons, and interpolated to a mesh of 16×22×8, with a correction for longer polar waves. Halving that mesh moves the shifts at 0 and 300 K by 4 and 1 meV, and the slope by 0.03 meV/K."]}, "run_times": {"this_calculation": ["Our DFT code, r²SCAN single point (8 atoms, 288 k-points): 28 s on 4 vCPUs (Intel Xeon).", "Our DFT code, r²SCAN DFPT permittivity and Born charges with their ground state (8 atoms, 288 k-points, 1,152-point k-mesh for the field's response in a reduced basis): 3.0 min on 16 vCPUs (Intel Xeon).", "The learned potential PET-OMAD, relaxation, and quasi-harmonic phonons in supercells (8-atom unit cell): 1.9 min on 4 vCPUs (AMD EPYC).", "Our DFT code, r²SCAN+rVV10 single point, 4 runs (8 atoms, 288 k-points): 36 to 38 s each on 4 vCPUs (Intel Xeon), summing to 2.5 min.", "Our DFT code, r²SCAN+rVV10 single point with band energies, 4 runs (8 atoms, 150 k-points, bands at 77 k-points): 4 to 9 s each on 16 vCPUs (Intel Xeon), summing to 22 s."]}}